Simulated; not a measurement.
{"what": "the Si 2p and O 1s XPS lines at a defect", "defect": "a vacancy of O", "place": "2.2 Å into the amorphous SiO₂ from interface 1, the upper (001) face of Si₀.₇₅Ge₀.₂₅ under SiO₂", "stack": "HfO₂/SiO₂ on Si₀.₇₅Ge₀.₂₅(001)", "series": ["XPS lines: the vacancy at site 220 in a stack of HfO₂/SiO₂ on Si(001), and in stacks of the same bonding, by the channel's share of Ge", "XPS lines: the O vacancy in a stack of HfO₂/SiO₂ on Si₀.₇₅Ge₀.₂₅(001), by its depth at interface 1, the upper (001) face of Si₀.₇₅Ge₀.₂₅ under SiO₂"], "model": "The clean cell has 289 atoms and is 10.9 × 10.9 Å in the plane. It repeats 16 Å of Si₀.₇₅Ge₀.₂₅, 6 Å of amorphous SiO₂, 10 Å of amorphous HfO₂ and 6 Å of amorphous SiO₂, with no vacuum. The cell is a periodic stack of 16 Å of Si₀.₇₅Ge₀.₂₅(001), at Si's r²SCAN lattice in the plane, and 10 Å of amorphous HfO₂, of about 9.5 g/cm³, with 6 Å of amorphous SiO₂ between them on each side. The alloy is ordered, and its outermost plane on each face is all Si. The channel's two faces have 24 Si–O and 4 Si–H bonds, and 2 Si–Si between their own atoms. The film has just enough oxygen to close every shell. The learned potentials NEP89 and PET-MAD melted the film and cooled it over about 160 ps, with restraints that kept the faces' chosen bonds, the layers and a small dipole, and kept it from crystallising. It was chosen from several such quenches for a clean gap and a weak field in the channel, in r²SCAN, as HfO₂/SiO₂ on Si(001), whose elements were then changed. r²SCAN made and undid 12 defects in it, to let it settle, and relaxed its atoms and its period. A real interface has many local structures, and this is only one model.", "method": "XPS binding energies by ΔSCF in VASP 6.6.1, with plane waves to 420 eV and PAW potentials, in the screened hybrid HSE06, the meta-GGA r²SCAN and the GGA PBEsol, each self-consistent. A binding energy is the total energy with one core electron taken from one atom, less the ground state's, with the atoms held. The valence electrons relax about the hole. The hole is spherical and has no spin, and the other core electrons are frozen, so there are no multiplets, spin–orbit splittings, satellites or widths. The structures were relaxed beforehand in our DFT code's HSE06. The runs have the one k-point (¼, ¼, ¼). The electron leaves the cell, and the hole's periodic images are removed by this study's own solution of Komsa and Pasquarello's model, with the layers' calculated optical permittivities. That leaves a lone hole at its nearest interface, with the thick layer on each side going on for ever, and with any layer of under 8.5 Å between them as it is. No layer has free carriers. The defect has the lowest form that a search found near its site, from starts that were built by rule or proposed by learned potentials. It's named as it was built, and its bonds show what it became. Only a few of the added and near atoms have a hole. Most near ones were picked for a bond to an added atom or for the largest change of their potential in our DFT code, so they aren't typical. Each charge has the spin that a search for lower electronic states found in our DFT code, and keeps it with the hole. Of the charges that stayed at the defect, those given are up to three that HSE06 has lowest as the Fermi level crosses the gap of Si₀.₇₅Ge₀.₂₅, with the one at its top, and the neutral one of a bare O vacancy. None under −4 was tried, and those over +4 only for some impurities and added protons. The defect's own images are removed by that model too, with static permittivities, and its cell is lined up with the clean stack at the far atoms. The PAW files are Ge_d_GW, H, Hf_sv_GW, O and Si_GW. VASP's warning from BRMIX comes once, as a charged cell's run starts from neutral atoms' densities, and is harmless there. Where mixing didn't settle, a run went on by direct minimisation, and any error from FEXCP is that first try's.", "known_errors": "Against measurements, this study's HSE06 values (r²SCAN's at metals) were off on average by 0.32 eV (28.4%) in 55 shifts of atoms at interfaces or defects (with the right sign in 50 of the 51 of 0.3 eV or more), 0.33 eV (12.1%) in 16 shifts between layers (with the right sign in 16 of the 16 of 0.3 eV or more) and 0.42 eV (42% of a typical shift of 1 eV) in 38 lines counted from another element's or from a metal's Fermi level. Our marks are 25% with nine right signs in ten for each of the first two groups, and 0.5 eV for the third. By those, the first misses. Without GeO₂'s values, whose miss led us to change Ge's PAW file, the first group was 0.29 eV (26.6%) off, and the first misses. 49 more measured values have no calculated one. A measured peak's assignment to a bonding is itself often inferred, and some were measured on another shell, as Ga's and Ge's 3d. Of the shifts in the first two groups, Si's 36 were 0.20 eV (10.8%) off; O's 12 were 0.50 eV (32.1%) off. As a test of the frozen core, HSE06's shifts between gas molecules were set against all-electron ΔSCF in PySCF: Si 2p was, on average over 5 shifts, 0.26 eV (12%) too large; O 1s was, on average over 15 shifts, 0.02 eV (1%) off. In r²SCAN, a cell of twice the area moved six shifts in three clean stacks by up to 0.04 eV (4% of a shift of 1 eV), and a 4 × 4 mesh of k-points by up to 0.01. A shift between two layers includes this model's interface dipole. Its error can only be judged from the band offsets, which have the functional's own error too. In our DFT code's HSE06 its barrier for holes from amorphous HfO₂ into amorphous SiO₂, as a mean over its interfaces, is 0.54 eV (53%) under the median of 2 laboratories' measurements. Over this study's defects the size checks average 0.02, 0.03 and 0.07 eV at charges 0, ±1 and ±2 (about 9, 3 and 6% of the initial-state changes), though far-reaching forms have none. At ±3 and ±4, where few have one, the correction for the defect's images averages 0.4 eV (25%). No higher charge has one, so those are the least sure. ", "notes": ["A hole and its periodic images can pull an empty level under the filled ones, and the lowest state then has electrons in that level, which sudden photoemission need not put there. Where that happened or was likely, or the run didn't settle, the value is instead that of the state which direct minimisation reaches from the ground state's orbitals, with no empty bands, of which VASP warns. That is so in r²SCAN and PBEsol for O212 in the clean stack, O247 in the clean stack and O142 in the clean stack."], "conventions": "A shift is positive where the binding energy is higher, and counts from a layer's mean line in the clean stack: Si 2p from that of the Si₀.₇₅Ge₀.₂₅ and O 1s from that of the amorphous SiO₂ between interfaces 1 and 2. A mean line is that of the layer's regular inner atoms, with their mean initial state and the mean screening of up to three of them. A shift's initial-state part is that of the core's Kohn–Sham level in the ground state, and its final-state part is the rest, which comes from how the hole is screened. Each binding energy is calculated as a difference from the same line in a gas, and put on an absolute scale by the measured Si 2p at 107.3 eV in SiH₄ (as given in Ozaki, arXiv:1607.05544, 2016) and O 1s at 539.9 eV in H₂O (as given in Huang, J. Chem. Theory Comput., 20, 7990, 2024). A shift uses no measured value. The valence edge of Si₀.₇₅Ge₀.₂₅ is its bulk's, at the layer's middle in the clean stack, in each functional's own bands, and a crystal's includes spin–orbit coupling. Its distance from this cell's last filled level is our DFT code's, with r²SCAN's for PBEsol. A measurement from the Fermi level is higher by that level's height over the edge. An IAO charge is an atom's charge in our DFT code's intrinsic atomic orbitals, in HSE06, without the hole. Atoms keep their numbers in the clean stack. A depth counts from the plane that divides two layers, which an interface's own atoms can lie on either side of. Interface 1 is the upper (001) face of Si₀.₇₅Ge₀.₂₅ under SiO₂. Interface 2 is the first interface of SiO₂ with HfO₂. Interface 3 is the second interface of SiO₂ with HfO₂. Interface 4 is the lower (001) face of Si₀.₇₅Ge₀.₂₅ under SiO₂. Added atoms follow the last. A change is an atom's binding energy with the defect, less its own in the clean stack. Places in Å count from the defect's centre, with z across the layers. A size check is what a cell of twice the area, relaxed again, would add to a line's initial-state part, going by the potential at that atom in our DFT code's HSE06. The values don't include it.", "mean_lines_of_the_clean_stack": [{"line": "Si 2p", "layer": "Si₀.₇₅Ge₀.₂₅", "inner_atoms": 48, "of_which_a_hole_counts_in_the_mean": 1, "shift_eV": "the zero", "Si 2p binding energy from the valence edge of Si₀.₇₅Ge₀.₂₅, eV": {"HSE06": 99.41, "r²SCAN": 99.54, "PBEsol": 99.83}, "standard_deviation_of_their_initial_state_shifts_in_PBEsol_eV": 0.08, "slope_of_the_layer's_initial_state_shifts_along_z_in_PBEsol_eV_per_nm": 0.04, "part of the line that is screening by the other layers, in the continuum model, eV": 0.02}, {"line": "Si 2p", "layer": "amorphous SiO₂ between interfaces 1 and 2", "inner_atoms": 9, "of_which_a_hole_counts_in_the_mean": 3, "shift_eV": {"HSE06": 3.74, "r²SCAN": 3.82, "PBEsol": 3.44}, "Si 2p binding energy from the valence edge of Si₀.₇₅Ge₀.₂₅, eV": {"HSE06": 103.14, "r²SCAN": 103.36, "PBEsol": 103.27}, "standard_deviation_of_their_initial_state_shifts_in_PBEsol_eV": 0.21, "slope_of_the_layer's_initial_state_shifts_along_z_in_PBEsol_eV_per_nm": -0.34, "part of the line that is screening by the other layers, in the continuum model, eV": -0.55}, {"line": "O 1s", "layer": "amorphous SiO₂ between interfaces 1 and 2", "inner_atoms": 14, "of_which_a_hole_counts_in_the_mean": 3, "shift_eV": "the zero", "O 1s binding energy from the valence edge of Si₀.₇₅Ge₀.₂₅, eV": {"HSE06": 532.23, "r²SCAN": 532.53, "PBEsol": 532.67}, "standard_deviation_of_their_initial_state_shifts_in_PBEsol_eV": 0.16, "slope_of_the_layer's_initial_state_shifts_along_z_in_PBEsol_eV_per_nm": -0.34, "part of the line that is screening by the other layers, in the continuum model, eV": -0.55}, {"line": "O 1s", "layer": "amorphous HfO₂", "inner_atoms": 27, "of_which_a_hole_counts_in_the_mean": 3, "shift_eV": {"HSE06": -1.34, "r²SCAN": -1.39, "PBEsol": -1.31}, "O 1s binding energy from the valence edge of Si₀.₇₅Ge₀.₂₅, eV": {"HSE06": 530.89, "r²SCAN": 531.14, "PBEsol": 531.36}, "standard_deviation_of_their_initial_state_shifts_in_PBEsol_eV": 0.23, "slope_of_the_layer's_initial_state_shifts_along_z_in_PBEsol_eV_per_nm": 0.02, "part of the line that is screening by the other layers, in the continuum model, eV": 0.01}, {"line": "Si 2p", "layer": "amorphous SiO₂ between interfaces 3 and 4", "inner_atoms": 8, "of_which_a_hole_counts_in_the_mean": 3, "shift_eV": {"HSE06": 3.93, "r²SCAN": 4.02, "PBEsol": 3.61}, "Si 2p binding energy from the valence edge of Si₀.₇₅Ge₀.₂₅, eV": {"HSE06": 103.34, "r²SCAN": 103.55, "PBEsol": 103.44}, "standard_deviation_of_their_initial_state_shifts_in_PBEsol_eV": 0.53, "slope_of_the_layer's_initial_state_shifts_along_z_in_PBEsol_eV_per_nm": -0.11, "part of the line that is screening by the other layers, in the continuum model, eV": -0.56}, {"line": "O 1s", "layer": "amorphous SiO₂ between interfaces 3 and 4", "inner_atoms": 16, "of_which_a_hole_counts_in_the_mean": 3, "shift_eV": {"HSE06": 0.05, "r²SCAN": 0.04, "PBEsol": 0.03}, "O 1s binding energy from the valence edge of Si₀.₇₅Ge₀.₂₅, eV": {"HSE06": 532.28, "r²SCAN": 532.57, "PBEsol": 532.7}, "standard_deviation_of_their_initial_state_shifts_in_PBEsol_eV": 0.33, "slope_of_the_layer's_initial_state_shifts_along_z_in_PBEsol_eV_per_nm": -0.11, "part of the line that is screening by the other layers, in the continuum model, eV": -0.55}], "the_same_atoms_in_the_clean_stack": [{"atom": "Si160", "place": "2.4 Å into the amorphous SiO₂ from interface 1", "bonds_angstrom": {"O106": 1.607, "O220": 1.614, "O169": 1.62, "O236": 1.631}, "iao_charge": 1.84, "Si 2p shift, eV": {"HSE06": 3.76, "r²SCAN": 3.84, "PBEsol": 3.45}, "parts_of_PBEsol's_shift_eV": {"initial_state": 1.43, "final_state": 2.02}}, {"atom": "Si251", "place": "2.3 Å into the amorphous SiO₂ from interface 1", "bonds_angstrom": {"O289": 1.601, "O105": 1.616, "O220": 1.618, "O237": 1.633}, "iao_charge": 1.84, "Si 2p shift, eV": {"HSE06": 3.85, "r²SCAN": 3.94, "PBEsol": 3.55}, "parts_of_PBEsol's_shift_eV": {"initial_state": 1.52, "final_state": 2.03}}, {"atom": "O236", "place": "2.9 Å into the amorphous SiO₂ from interface 1", "bonds_angstrom": {"Si160": 1.631, "Si119": 1.634}, "bond_angles_degrees": [134], "iao_charge": -0.92, "O 1s shift, eV": {"HSE06": 0.02, "r²SCAN": 0.01, "PBEsol": 0.02}, "parts_of_PBEsol's_shift_eV": {"initial_state": -0.04, "final_state": 0.06}}], "with_the_defect": [{"charge": "0", "net_spin_moment_mu_B": 0, "Fermi levels at which our DFT code's HSE06 has it lowest of the charges that stayed at the defect, in eV over the valence edge of Si₀.₇₅Ge₀.₂₅ where that layer comes nearest, in a gap of 0.91 eV": [0.0, 0.91], "place": "2.2 Å into the amorphous SiO₂ from interface 1", "new_bonds_angstrom": {"Si160–Si251": 2.51}, "atoms_with_a_hole": [{"atom": "Si160", "which": "1.2 Å from the defect's centre", "place": "2.4 Å into the amorphous SiO₂ from interface 1", "bonds_angstrom": {"O106": 1.615, "O169": 1.633, "O236": 1.664, "Si251": 2.515}, "iao_charge": 1.39, "Si 2p shift, eV": {"HSE06": 3.06, "r²SCAN": 3.06, "PBEsol": 2.73}, "parts_of_PBEsol's_shift_eV": {"initial_state": 1.3, "final_state": 1.43}, "change_eV": {"HSE06": -0.7, "r²SCAN": -0.78, "PBEsol": -0.72}, "parts_of_PBEsol's_change_eV": {"initial_state": -0.13, "final_state": -0.59}, "size_check_eV": -0.03}, {"atom": "Si251", "which": "1.4 Å from the defect's centre", "place": "2.4 Å into the amorphous SiO₂ from interface 1", "bonds_angstrom": {"O289": 1.621, "O105": 1.633, "O237": 1.67, "Si160": 2.515}, "iao_charge": 1.38, "Si 2p shift, eV": {"HSE06": 3.18, "r²SCAN": 3.19, "PBEsol": 2.86}, "parts_of_PBEsol's_shift_eV": {"initial_state": 1.42, "final_state": 1.44}, "change_eV": {"HSE06": -0.68, "r²SCAN": -0.75, "PBEsol": -0.68}, "parts_of_PBEsol's_change_eV": {"initial_state": -0.1, "final_state": -0.58}, "size_check_eV": -0.04}, {"atom": "O236", "which": "2.6 Å from the defect's centre", "place": "2.9 Å into the amorphous SiO₂ from interface 1", "bonds_angstrom": {"Si119": 1.647, "Si160": 1.664}, "bond_angles_degrees": [139], "iao_charge": -0.91, "O 1s shift, eV": {"HSE06": -0.37, "r²SCAN": -0.39, "PBEsol": -0.37}, "parts_of_PBEsol's_shift_eV": {"initial_state": -0.13, "final_state": -0.24}, "change_eV": {"HSE06": -0.39, "r²SCAN": -0.4, "PBEsol": -0.39}, "parts_of_PBEsol's_change_eV": {"initial_state": -0.09, "final_state": -0.3}, "size_check_eV": 0.05}], "near_atoms_angstrom": {"Si160": [-0.87, 0.8, 0.22], "Si251": [1.21, -0.6, 0.16], "O106": [-1.05, 1.48, -1.23], "O105": [1.43, -1.11, -1.38], "O289": [0.82, -1.86, 1.1], "O169": [-0.37, 1.88, 1.35], "O236": [-2.43, 0.46, 0.69], "O237": [2.73, -0.03, 0.58], "Si282": [-0.07, 1.64, 2.92], "Si95": [-0.55, 2.12, -2.64], "Si94": [2.17, -0.54, -2.72], "O190": [1.36, 1.01, 3.29], "O101": [-3.43, -0.23, -1.5], "O127": [-1.2, 0.65, 3.55], "Si119": [-3.8, -0.2, 0.07], "Si138": [1.0, -2.89, 2.33], "O99": [0.6, 3.18, -2.18]}, "PBEsol's initial-state changes of the near atoms' lines, with no hole, eV": {"Si160 2p": -0.13, "Si251 2p": -0.1, "O106 1s": 0.01, "O105 1s": 0.09, "O289 1s": 0.11, "O169 1s": 0.0, "O236 1s": -0.09, "O237 1s": -0.05, "Si282 2p": -0.05, "Si95 2p": -0.02, "Si94 2p": 0.05, "O190 1s": -0.02, "O101 1s": -0.07, "O127 1s": -0.03, "Si119 2p": 0.07, "Si138 2p": 0.05, "O99 1s": 0.0}}], "agreement_of_the_functionals_on_the_changes": {"margin": 0.1, "all methods": {"on_each_atom's_sign": {"agree": 3, "disagree": 0}, "on_each_pair's_order": {"agree": 2, "disagree": 0, "too_close_to_tell": 1}}, "r²SCAN against HSE06": {"on_each_atom's_sign": {"agree": 3, "disagree": 0}, "on_each_pair's_order": {"agree": 2, "disagree": 0, "too_close_to_tell": 1}, "mean_difference": -0.0533, "mean_absolute_difference_as_percent_of_the_mean_size": 9.0, "mean_absolute_difference_in_changes_between_atoms_as_percent_of_their_mean_size": 22.6}, "PBEsol against HSE06": {"on_each_atom's_sign": {"agree": 3, "disagree": 0}, "on_each_pair's_order": {"agree": 2, "disagree": 0, "too_close_to_tell": 1}, "mean_difference": -0.00667, "mean_absolute_difference_as_percent_of_the_mean_size": 1.1, "mean_absolute_difference_in_changes_between_atoms_as_percent_of_their_mean_size": 6.5}}, "median minutes for one hole on 32 CPUs, with each functional starting from the last one's orbitals": {"PBEsol": 14.6, "r²SCAN": 12.7, "HSE06": 76.2}, "run_times": ["single points of the ground state in VASP, in PBEsol, then r²SCAN, then HSE06, 2 runs (288 to 289 atoms): 3,743 to 5,301 s each on 32 vCPUs (AMD EPYC).", "single points with a core hole in VASP, in PBEsol, then r²SCAN, then HSE06, 21 runs (288 to 289 atoms): 3,864 to 10,759 s each on 32 vCPUs (AMD EPYC, Intel Xeon).", "single points with a core hole and no empty bands in VASP, from PBEsol's ground state, in PBEsol, then r²SCAN, 3 runs (289 atoms): 1,570 to 3,064 s each on 32 vCPUs (AMD EPYC, Intel Xeon)."]}